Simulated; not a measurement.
{"formula": "LiBiF4", "space_group": "I4_1/a", "property": "dielectric response", "method": {"name": "r²SCAN perturbation theory, at 0 K", "program": "dft", "known_error": "In our tests of r²SCAN on salts of Pb or Bi, without spin–orbit coupling, the static permittivity was typically 17% from the measured one and up to 68% (12 crystals), and no electronic permittivity under 10 was compared with a measurement."}, "notes": ["The indices and the reflectance, at normal incidence, hold well below the gap and above the vibrations, and the polarisability is by Clausius and Mossotti's relation. A single permittivity is a mean over directions, and the single index and the reflectance follow from the mean electronic permittivity. The principal indices are listed lowest first, and the birefringence is their spread.", "Tensors have x along a and y in the plane of a and b, and a Born tensor is that of the atom at its site's listed position, with a row for each direction of the field.", "The listed frequencies are harmonic, at Γ and transverse, with each degenerate set given once. Stability away from Γ wasn't calculated.", "The remaining notes are on the crystal's structure and ground state.", "Without spin–orbit coupling, the gap in r²SCAN of a compound of Pb, Bi or Po can be far wider than the real one, as it is in PbTe and Bi₂Te₃.", "With spin–orbit coupling a gap in r²SCAN is usually too narrow, so it needn't be nearer the real one than the gap without."], "caution": "The crystal's structure or ground state is in some doubt; see the notes after the results.", "structure": {"origin_choice": 2, "cell": {"a": 5.264, "c": 11.239}, "sites": [["Li", "4a", 0, 0.25, 0.125], ["Bi", "4b", 0, 0.25, 0.625], ["F", "16f", 0.158, 0.0243, 0.795]], "relaxed_in": "r²SCAN", "starting_structure": "a measured one from the Crystallography Open Database"}, "values": {"static_permittivity": 18.8, "electronic_permittivity": 2.77, "ionic_permittivity": 16.0, "refractive_index": 1.67, "principal_refractive_indices": [1.638, 1.638, 1.719], "birefringence": 0.082, "reflectance_below_the_gap": 0.062, "electronic_polarisability_Å3_per_formula_unit": 6.91, "static_permittivity_tensor": [[12.8, 0, 0], [0, 12.8, 0], [0, 0, 30.8]], "electronic_permittivity_tensor": [[2.68, 0, 0], [0, 2.68, 0], [0, 0, 2.96]], "born_charges_e": [{"site": "Li", "mean": 1.16, "tensor": [[1.25, 0.01, 0], [-0.01, 1.25, 0], [0, 0, 0.99]]}, {"site": "Bi", "mean": 4.34, "tensor": [[3.95, -0.04, 0], [0.04, 3.95, 0], [0, 0, 5.13]]}, {"site": "F", "mean": -1.38, "tensor": [[-1.51, -0.26, -0.69], [-0.27, -1.09, 0.22], [-0.63, 0.19, -1.53]]}], "infrared_active_frequencies_cm-1": [98, 114, 191, 194, 281, 289, 364, 434], "permittivity_that_each_adds": [1.77, 8.63, 0.0, 4.23, 0.1, 0.37, 0.27, 0.67], "other_optical_frequencies_cm-1": [95, 123, 123, 137, 184, 202, 237, 243, 254, 311, 327, 340, 397, 400, 419, 448], "highest_polar_longitudinal_frequency_cm-1": 551}, "ground_state": {"method": "r²SCAN", "program": "dft", "energy_above_hull_meV_per_atom": 0, "magnetic_order": "none"}, "notes_on_the_results": {"notes": ["Of the 16.0 that the ions add to the mean permittivity, 8.63 comes from the vibration at 114 cm⁻¹ (kinetic energy 69% F and 28% Bi), 4.23 from that at 194 cm⁻¹ (84% F and 15% Bi) and 1.77 from that at 98 cm⁻¹ (93% F). The polar vibrations' mean frequency, weighted by what each adds and taken over inverse squares, is 129 cm⁻¹.", "The lowest optical vibration's kinetic energy is 66% Bi and 33% F, and the highest one's 81% Li and 19% F.", "The structure's symmetry forbids piezoelectricity.", "The remaining notes are on the crystal's structure and ground state.", "Learned potentials relaxed some other structures of this formula and put them higher, and DFT didn't calculate them, so one may still be lower."]}, "run_times": {"this_property": ["r²SCAN DFPT Γ-point phonons, permittivity and Born charges with their ground state (12 atoms, 75 k-points, further k-points of its own for the field's response): 15 s on 16 vCPUs (AMD EPYC)."]}}